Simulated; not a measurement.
{"formula": "Ni(PF6)2", "space_group": "P-1", "property": "band gap", "method": {"name": "HSE06, without phonons or spin–orbit coupling", "program": "dft", "known_error": "In our tests on 44 magnetic insulators of 3d metals, HSE06 missed the measured gap, mostly an edge of absorption, by 0.7 eV on average, and was usually too wide."}, "notes": ["Excitations within a partly filled d shell can absorb light far below this gap.", "Coordinates of k are in the reciprocal axes of the conventional cell.", "The remaining notes are on the crystal's structure and ground state.", "r²SCAN+U+rVV10 can choose the wrong magnetic order, or give one to a crystal that really has none."], "caution": "The crystal's structure or ground state is in some doubt; see the notes after the results.", "values": {"band_gap_eV": 6.36, "gap_type": "direct", "valence_top_at": "zone-boundary point k = (0, 0.5, 0.5)", "conduction_bottom_at": "zone-boundary point k = (0, 0.5, 0.5)", "least_direct_gap_eV": 6.36, "sizes_of_the_largest_moments_within_atomic_spheres_μB": {"Ni": 1.78}}, "structure": {"cell": {"a": 4.675, "b": 5.018, "c": 8.135, "alpha": 74.59, "beta": 89.91, "gamma": 62.23}, "sites": [["Ni", "1a", 0, 0, 0], ["P", "2i", 0.2583, 0.5056, 0.7413], ["F", "2i", 0.0077, 0.2834, 0.4186], ["F", "2i", 0.0104, 0.7149, 0.8636], ["F", "2i", 0.0817, 0.2761, 0.7972], ["F", "2i", 0.4258, 0.7177, 0.7156], ["F", "2i", 0.4863, 0.7272, 0.0691], ["F", "2i", 0.4998, 0.7264, 0.3511]], "relaxed_in": "r²SCAN+U+rVV10 (U = 2.4 eV on Ni)", "starting_structure": "a guess, made by putting other elements into a known structure and scaling its cell"}, "ground_state": {"method": "r²SCAN+U+rVV10", "program": "dft", "energy_above_hull_meV_per_atom": 21, "band_gap_eV": 5.13, "magnetic_order": "ferromagnetic", "kind_of_order_is_decided_in_this_method": false}, "notes_on_the_results": {"notes": ["Both edges belong to the minority spin.", "The remaining notes are on the crystal's structure and ground state.", "The magnetic order is undecided, since the lowest states are too close to rank with confidence.", "The gap depends on the order: in r²SCAN+U+rVV10 and on the same k-points, another state, with opposed spins and no net moment, has a gap that is 0.08 eV wider."]}, "run_times": {"this_property": ["HSE06 single point with band energies (15 atoms, 32 k-points, bands at 3 k-points, spin-polarised): 26 s on 16 vCPUs (AMD EPYC)."]}}